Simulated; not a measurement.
{"formula": "Ba2AlBiSb", "space_group": "Pmmn", "property": "band gap", "method": {"name": "HSE06, without phonons or spin–orbit coupling", "program": "dft", "known_error": "In our tests HSE06 closed several narrow gaps, of up to 0.3 eV, and an optical one of 0.75 eV. A zero can also be false where the real crystal has a lower symmetry."}, "caution": "The crystal's structure or ground state is in some doubt; see the notes after the results.", "values": {"band_gap_eV": 0.0}, "structure": {"origin_choice": 2, "cell": {"a": 4.95, "b": 9.178, "c": 8.345}, "sites": [["Ba", "4e", 0.25, 0.0018, 0.2326], ["Al", "2a", 0.25, 0.25, 0.5848], ["Bi", "2b", 0.25, 0.75, 0.5753], ["Sb", "2a", 0.25, 0.25, 0.8991]], "relaxed_in": "r²SCAN+rVV10", "starting_structure": "a calculated one from the Alexandria database"}, "ground_state": {"method": "r²SCAN+rVV10", "program": "dft", "energy_above_hull_meV_per_atom": 98, "band_gap_eV": 0.0, "band_gap_with_spin_orbit_eV": 0.0, "magnetic_order": "ferromagnetic", "kind_of_order_is_decided_in_this_method": false}, "notes_on_the_results": {"notes": ["Neither spin has a gap at the Fermi level in HSE06.", "The remaining notes are on the crystal's structure and ground state.", "The crystal's relaxation began in space group P2_1/m with 10 atoms in the primitive cell, and ended within 0.03 Å of the higher symmetry of space group Pmmn.", "The magnetic order is undecided, since a rougher run with opposed spins, which are slight within the atomic spheres, ended near or below parallel spins and wasn't followed up. DFT often gives a metal weak moments that the real one lacks, so this one's may not be real."]}, "run_times": {"this_property": ["HSE06 single point with band energies (10 atoms, 48 k-points, bands at 10 k-points, spin-polarised): 66 s on 32 vCPUs (Intel Xeon)."]}}